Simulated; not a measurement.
{"formula": "RbPbScCl6", "space_group": "P-31c", "property": "band gap", "method": {"name": "HSE06, without phonons or spin–orbit coupling, but for the values that name the coupling", "program": "dft", "known_error": "In our tests on ten halides of Tl or Pb, HSE06 without spin–orbit coupling missed the measured gap by 0.3 eV on average, either way."}, "notes": ["HSE06's band edges were sought on its k-mesh, at points where the ground state's bands lie at or near their edges, and where its own levels pointed to a narrower gap. So a place that symmetry doesn't fix is usually taken from those bands, and is only rough.", "The change that spin–orbit coupling makes to the gap is from HSE06 made self-consistent with it.", "In our tests on five halides of Tl or Pb, HSE06's gap with the coupling was 0.4 to 1.0 eV narrower than the measured one.", "Coordinates of k are in the reciprocal axes of the conventional cell."], "structure": {"cell": {"a": 7.131, "c": 13.092}, "sites": [["Rb", "2b", 0, 0, 0], ["Pb", "2c", "1/3", "2/3", 0.25], ["Sc", "2d", "2/3", "1/3", 0.25], ["Cl", "12i", 0.0404, 0.3928, 0.6383]], "relaxed_in": "r²SCAN+rVV10", "starting_structure": "a calculated one from the Alexandria database"}, "values": {"band_gap_eV": 5.03, "gap_type": "direct", "valence_top_at": "near k = (0.26, 0.25, 0.03)", "conduction_bottom_at": "near k = (0.26, 0.25, 0.03)", "least_direct_gap_eV": 5.03, "band_gap_with_spin_orbit_eV": 4.57, "least_direct_gap_with_spin_orbit_eV": 4.57}, "ground_state": {"method": "r²SCAN+rVV10", "program": "dft", "energy_above_hull_meV_per_atom": 46, "band_gap_eV": 4.05, "band_gap_with_spin_orbit_eV": 3.84, "magnetic_order": "none"}, "notes_on_the_results": {"notes": ["The conduction bands are as low at a point near k = (0.2, 0.2, 0), to within 0.01 eV."]}, "run_times": {"this_property": ["HSE06 single point with band energies, 2 runs (18 atoms, 12 k-points): 19 s (bands at 5 k-points) and 31 s (bands at 4 k-points) on 16 vCPUs.", "HSE06+SOC single point with band energies (18 atoms, 12 k-points, bands at 4 k-points): 3.6 min on 32 vCPUs (Intel Xeon).", "Together these used 2.2 vCPU-hours."]}}